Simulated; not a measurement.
{"title": "A matched pair for the selective deposition of Mo: MoCl₅, with SiMe₂(C₂H₄CF₃)(NMe₂) as the inhibitor, on Mo(110) and on Si₃N₄", "precursor": "MoCl₅ [molybdenum pentachloride]", "inhibitor": "SiMe₂(C₂H₄CF₃)(NMe₂) [(dimethylamino)dimethyl(3,3,3-trifluoropropyl)silane]", "series": ["Selective deposition: MoCl₅ [molybdenum pentachloride], after each inhibitor, on two surfaces. The first is bare Mo(110), and the second is amorphous Si₃N₄ with 4.3 NH₂ and 4.3 NH per nm²"], "method": "Plane-wave PAW DFT, on periodic slabs. Learned potentials quenched any glass and proposed the poses and paths, and r²SCAN+rVV10 refined the lowest, so it gives the structures, bond lengths and charges. The other functionals' energies are single points on those structures, with hybrids only where the slab has a gap. A lower pose or path may exist, and only a few sorts of first reaction were searched. On a layer those were up to three sorts at what is left of the surface, and one attack on the inhibitor.", "known_errors": "Such calculations failed our test of whether they predict a measured selectivity. A kinetic rule, which we fixed beforehand, turned their energies into a call of growth on one surface, on the other, or with no selectivity. It was right for 22 of 50 published cases (44%), where always saying “no selectivity” is right for 25. Of the 25 selective cases it got 6 and had 3 backwards, and it called 9 of the other 25 selective. Where all the functionals agreed it was right for 19 of 38. On 24 further cases it got 11, as does that same guess. This tests the slabs, the energies and that rule together, and says nothing of any one energy's accuracy. The simpler comparisons of rates that are given here weren't tested themselves, and neither they nor the methods' agreement should be read as a forecast of whether or where a film grows. Each surface is one small, ideal patch, which is taken to stay as it is. A rate is that of the most reactive site that was found, however scarce, so a face with few such sites can seem as reactive as one with many. Steps, grain boundaries, dirt, later reactions, the precursor's decomposition in the gas and the growth of nuclei are left out, so a ratio of first steps' rates isn't a film's selectivity. This method's transition states missed our check against measurements: r²SCAN+rVV10 put 18 of 19, mostly of small molecules on silicon and metals, lower against the gas than experiments do, and was off by 0.38 eV on average (76% of their mean size, or 3.7 decades in a rate at 250 °C), and rev-vdW-DF2 by 0.30 eV (59%). A second check judged r²SCAN+rVV10's mean errors by pass marks that we fixed beforehand. Its measurements are mostly of small molecules, and its desorptions mostly of weakly bound ones, near 200 K. The 55 free-energy barriers to desorption from metals were 22% off, mostly too high, which passes, but is no better than guessing one value for all (rev-vdW-DF2 was 30% off, mostly too low, and misses). Without Au and Ag r²SCAN+rVV10's error is 32%, which would miss. The 31 on bare oxides and graphite were 18% off, which passes (rev-vdW-DF2 was 29% off, and misses). The 20 prefactors of desorption were 1.5 decades off, mostly too high, which only just passes, but is no better than guessing one value for all. The 16 free-energy barriers to a first reaction on metals were 26% off, mostly too low, which misses (rev-vdW-DF2 was 26% off, mostly too low, and misses). The 14 free-energy barriers to a layer's decomposition on metals were 51% off, mostly too high, which misses, and is no better than guessing one value for all (rev-vdW-DF2 was 50% off, and misses). The worst was four times too high, in a perfect layer that left its fragments no free site, and 3 more layers gave no value. The 10 chances that a precursor reacts at a collision were 4.2 decades off, too high in 8, which misses, and is no better than guessing one value for all (rev-vdW-DF2 was 4.0 decades off, too high in 8, and misses). About half of those references are our estimates from the dose that saturates a face, whereas the calculation is for its best site. The 12 chances that H₂ or CH₄ reacts at a collision with a metal were 1.6 decades off, too high in 12, which passes (rev-vdW-DF2 was 1.0 decades off, too high in 10, and passes). The 43 full layers' densities were 27% off, which misses. On metals the outcome was right for 42 of 43 molecules that react on heating, and 18 of 27 that leave whole, which misses. Another 5 of its slowest cases hadn't ended. No rate was checked for a precursor of Mo, Ru or Hf, on a native oxide, or for any precursor on a layer. The Si₃N₄ slab isn't in its lowest form. The values here count from the slab as it was prepared, unless they say otherwise.", "definitions": "Energies are electronic ones, in eV, with no zero-point term. A binding energy, a top and a reaction energy count from the surface and the molecule apart, and are negative where they lie lower. A reaction's top is its highest saddle, or what stands in for one, and its products may lie higher still. Its barrier is that top above the whole molecule's bound state, as it's given. No barrier was searched between that state and the gas or a path's start, so the desorption barrier is taken as the binding's size. A reaction's values are those of the site where its path was followed, and its product may lie lower at another. A table of the fastest reaction's rates takes each method's own fastest at each temperature. But on a layer each reaction's way in from the gas was followed too, and gives the top where it's the harder step. A layer's loss counts from the intact layer, with any co-reactant apart. It's that of one of the better-held molecules, so a weaker one may go sooner, and the last ones later. A method that has no value for it is given r²SCAN+rVV10's in the fates. Those and the uptakes are a freshly dosed layer's, before any co-reactant. A star marks what is bound to the surface, and ·H a molecule or ligand that has taken up a hydrogen.", "rates": {"about": "Rates are by transition-state theory, from each named method's energies on r²SCAN+rVV10's structures, with a value for each temperature. The spread is the range of the methods' logarithms. rev-vdW-DF2 and optB88-vdW are close kin, so their agreement shows little. Gases are ideal, with their translation, rigid rotation, symmetry number and spin. Calculated vibrations are r²SCAN+rVV10's harmonic ones, of the whole molecule and of the surface's light atoms that it engages. A small imaginary one counts as real, and any under 50 cm⁻¹ is raised to that. Vibrations from the clean face are r²SCAN+rVV10's harmonic ones for the same sort of state without the inhibitor, so they leave out any entropy that crowding takes. Estimated vibrations come from a rule of ours, which turns a gas's rigid motions into soft vibrations and is fitted to calculated ones, so their prefactors are only typical ones. On 919 calculated states, most of them outside that fit, it misses the free energy's thermal part by 12% on average (about 13-fold in a rate at 280 °C), and by far more with bulky ligands, so it's shifted to match a like calculated state where there is one. Every site is taken to cover 0.2 nm², to match the calculated one, to ignore its neighbours and to trap each molecule that strikes it while it's empty. Desorption follows from that by detailed balance. “At once” marks a constant over kT/h, about 10¹³ s⁻¹, where this theory fails and no spread is given. A reaction's rate is how fast an unreacted site is converted for good, if that were its only reaction. A product can fall back until its by-product leaves, or until a further step uses it up, which is assumed to take a second. Only the time that a site spends unreacted is counted, so a rate can exceed that step's. A reaction with no barrier, whose product lies below the bound molecule, is taken straight from the gas, with no wait as that molecule, so its rate is an upper limit. An H atom that splits off an arriving molecule on a metal is assumed not to return. The rate includes the wait for a molecule, so it can't exceed the collisions, and methods that all reach that limit may still differ on the barrier. Tunnelling, other conformers and a weakly bound molecule's free gliding are left out, so the spread isn't the whole error. These are single steps on an ideal face, and not rates of growth.", "celsius": [250, 400, 550], "pressures_Pa": {"inhibitor": 100}}, "surfaces": {"Mo(110)": {"is": "bare Mo(110)", "work_function_eV": {"r²SCAN+rVV10": 4.74}}, "Si₃N₄": {"is": "amorphous Si₃N₄ with 4.3 NH₂ and 4.3 NH per nm²", "note": "This is one patch of 1.2 nm² of one glass, whose sites differ from each other and from other patches'. Its top has tetrahedra that share an edge, which may be unusually reactive.", "slab's_band_edges_from_the_vacuum_eV": {"r²SCAN+rVV10": {"highest_filled": -4.53, "lowest_empty": -0.76}, "HSE06-D3(BJ)": {"highest_filled": -5.15, "lowest_empty": -0.75}}}}, "precursor_on_the_clean_surfaces": {"Mo(110)": {"cell": "1.12 nm², 64 atoms before the gas, 3×3 k-points and 510 eV", "doubts": ["Some of these results are doubtful; see the notes after them."], "whole_molecule": {"held_by": "4 bonds between its Mo and the face's Mo and 8 bonds between its Cl and the face's Mo", "shortest_distances_Å": {"its Mo to the face's Mo": 2.58, "its Cl to the face's Mo": 2.41}, "its_most_stretched_bond": "Mo–Cl, by 16%", "bader_charge_of_the_bound_molecule_e": -1.8, "binding_energy_eV": {"r²SCAN+rVV10": -6.78, "rev-vdW-DF2": -6.31, "optB88-vdW": -6.23, "spread": "0.55 eV (8%)"}, "vibrations": "calculated", "desorption": {"log10_prefactor_per_second_at_400_C": 17.4, "log10_rate_constant_per_second": {"r²SCAN+rVV10": [-46.6, -32.3, -23.3], "rev-vdW-DF2": [-42.0, -28.8, -20.4], "optB88-vdW": [-41.3, -28.2, -19.9], "spread": [5.3, 4.1, 3.4]}}}, "fastest_reaction_by_r²SCAN+rVV10_at_400_C": {"equation": "MoCl₅ → MoCl₄* + Cl*", "doubts": ["Some of these results are doubtful; see the notes after them."], "sort": "scission of its Mo–Cl bond", "bader_charge_of_the_gas's_atoms_at_its_end_e": -2.19, "reaction_energy_eV": {"r²SCAN+rVV10": -7.56, "rev-vdW-DF2": -6.98, "optB88-vdW": -6.85, "spread": "0.71 eV (9%)"}, "vibrations": "calculated", "notes_on_the_results": {"doubts": ["No barrier was found on the path to its product, so its rate is an upper limit."]}}, "notes_on_the_results": {"doubts": ["The search for poses also met a reacted state (MoCl₅ → MoCl₃* + Cl* + Cl*) at about -7.7 eV in r²SCAN+rVV10, below the bound molecule and every product on the surface that is given. No path to it is given, so the molecule may be held more firmly than these values and rates suggest."]}}, "Si₃N₄": {"cell": "1.16 nm², 105 atoms before the gas, 1×1 k-points and 510 eV", "doubts": ["Some of these results are doubtful; see the notes after them."], "whole_molecule": {"held_by": "1 bond between its Mo and the face's N and 2 hydrogen bonds between its Cl and the face's H", "shortest_distances_Å": {"its Mo to the face's N": 1.88, "its Cl to the face's H": 2.08}, "its_most_stretched_bond": "Mo–Cl, by 10%", "bader_charge_of_the_bound_molecule_e": -0.68, "binding_energy_eV": {"r²SCAN+rVV10": -2.49, "rev-vdW-DF2": -2.27, "optB88-vdW": -2.47, "HSE06-D3(BJ)": -2.83, "spread": "0.56 eV (22%)"}, "vibrations": "calculated", "desorption": {"log10_prefactor_per_second_at_400_C": 18.3, "log10_rate_constant_per_second": {"r²SCAN+rVV10": [-4.3, 0.8, 3.9], "rev-vdW-DF2": [-2.2, 2.4, 5.2], "optB88-vdW": [-4.1, 0.9, 4.1], "HSE06-D3(BJ)": [-7.5, -1.8, 1.9], "spread": [5.3, 4.2, 3.3]}}}, "fastest_reaction_by_r²SCAN+rVV10_at_400_C": {"equation": "N–H* + MoCl₅ → N–MoCl₄* + HCl", "sort": "exchange of its Cl with the face's N–H", "lengths_at_its_top_Å": {"N–H, parting": 3.25, "Mo–Cl, parting": 3.53, "Mo–N, forming": 1.92}, "vibrations": "calculated", "log10_prefactor_per_second_at_400_C": 12.4, "notes_on_the_results": {"doubts": ["At its path's end the HCl has given its proton to another atom, so its desorption energy includes its forming again."]}}, "other_reactions": [{"equation": "MoCl₅ → MoCl₅*, with new covalent bonds", "r²SCAN+rVV10": {"reaction_energy_eV": -1.59}, "notes_on_the_results": {"doubts": ["At 400 °C its product mostly falls back."]}}], "notes_on_the_results": {"doubts": ["One of the face's protons moved to, or well towards, another atom under the bound molecule. The binding includes that, and no barrier to it was searched for."]}}}, "inhibitor_on_the_clean_surfaces": {"Mo(110)": {"cell": "1.12 nm², 64 atoms before the gas, 3×3 k-points and 570 eV", "whole_molecule": {"held_by": "1 bond between its N and the face's Mo", "shortest_distances_Å": {"its N to the face's Mo": 2.45}, "its_most_stretched_bond": "Si–N, by 5%", "bader_charge_of_the_bound_molecule_e": -0.18, "binding_energy_eV": {"r²SCAN+rVV10": -1.48, "rev-vdW-DF2": -1.21, "optB88-vdW": -1.33, "spread": "0.27 eV (18%)"}, "vibrations": "calculated", "desorption": {"log10_prefactor_per_second_at_400_C": 19.5, "log10_rate_constant_per_second": {"r²SCAN+rVV10": [5.9, 8.9, 10.9], "rev-vdW-DF2": [8.5, 11.0, 12.5], "optB88-vdW": [7.3, 10.1, 11.8], "spread": [2.6, 2.1]}}}, "fastest_reaction_by_r²SCAN+rVV10_at_400_C": {"equation": "SiMe₂(C₂H₄CF₃)(NMe₂) → C₇H₁₅F₃NSi* + H*, by C–H scission", "doubts": ["Some of these results are doubtful; see the notes after them."], "sort": "scission of one of its C–H bonds", "lengths_at_its_top_Å": {"C–H, parting": 1.48}, "bader_charge_of_the_gas's_atoms_at_its_end_e": -1.12, "reaction_energy_eV": {"r²SCAN+rVV10": -2.33, "rev-vdW-DF2": -2.0, "optB88-vdW": -2.01, "spread": "0.33 eV (14%)"}, "vibrations": "calculated", "log10_prefactor_per_second_at_400_C": 12.5, "notes_on_the_results": {"doubts": ["By r²SCAN+rVV10 at 400 °C its H could return within a second, so its rate holds only if that H is carried off."]}}, "other_reactions": [{"equation": "SiMe₂(C₂H₄CF₃)(NMe₂) → SiMe₂(C₂H₄CF₃)* + NMe₂*", "doubts": ["Some of these results are doubtful; see the notes after them."], "r²SCAN+rVV10": {"reaction_energy_eV": -2.57}, "notes_on_the_results": {"doubts": ["No path was found.", "On its path the molecule comes near its periodic image, so the values include that contact."]}}]}, "Si₃N₄": {"cell": "1.16 nm², 105 atoms before the gas, 1×1 k-points and 570 eV", "whole_molecule": {"held_by": "1 hydrogen bond between its N and the face's H and 1 hydrogen bond between its F and the face's H", "shortest_distances_Å": {"its N to the face's H": 2.18, "its F to the face's H": 2.12}, "bader_charge_of_the_bound_molecule_e": -0.03, "binding_energy_eV": {"r²SCAN+rVV10": -0.9, "rev-vdW-DF2": -0.76, "optB88-vdW": -1.06, "HSE06-D3(BJ)": -0.9, "ωB97M-V": -0.96, "spread": "0.30 eV (33%)"}, "vibrations": "calculated", "desorption": {"log10_prefactor_per_second_at_400_C": 18.5, "log10_rate_constant_per_second": {"r²SCAN+rVV10": [11.2, 12.8, "at once"], "rev-vdW-DF2": [12.5, "at once", "at once"], "optB88-vdW": [9.6, 11.6, 12.9], "HSE06-D3(BJ)": [11.1, 12.8, "at once"], "ωB97M-V": [10.5, 12.3, "at once"], "spread": [2.9, null, null]}}}, "fastest_reaction_by_r²SCAN+rVV10_at_400_C": {"equation": "N–H* + SiMe₂(C₂H₄CF₃)(NMe₂) → N–SiMe₂(C₂H₄CF₃)* + HNMe₂", "sort": "exchange of its NMe₂ with the face's N–H", "lengths_at_its_top_Å": {"N–H, parting": 1.76, "H–N, forming": 1.06, "Si–N, forming": 2.52}, "reaction_energy_with_the_by_product_in_the_gas_eV": {"r²SCAN+rVV10": -0.58, "rev-vdW-DF2": -0.49, "optB88-vdW": -0.68, "HSE06-D3(BJ)": -0.67, "ωB97M-V": -0.64, "spread": "0.19 eV (33%)"}, "desorption_barrier_of_the_by_product_eV": {"r²SCAN+rVV10": 0.44, "rev-vdW-DF2": 0.36, "optB88-vdW": 0.47, "HSE06-D3(BJ)": 0.49, "ωB97M-V": 0.46, "spread": "0.13 eV (30%)"}, "vibrations": "calculated", "log10_prefactor_per_second_at_400_C": 11.0}}}, "inhibitor_layers": {"Mo(110)": {"form": "a layer of SiC₇H₁₅NF₃ from SiMe₂(C₂H₄CF₃)(NMe₂), held by C–Mo and N–Mo bonds (SiMe₂(C₂H₄CF₃)(NMe₂) → SiC₇H₁₅NF₃* + ½ H₂)", "molecules_in_the_cell": 3, "molecules_per_nm2": 2.0, "height_Å": 6.6, "bonds_to_the_face": {"C–Mo": {"for_each_molecule": 2.3, "mean_Å": 2.36}, "N–Mo": {"for_each_molecule": 1.0, "mean_Å": 2.44}}, "share_of_the_face_hidden_from_above": 0.94, "widest_opening_from_above_Å": 1.2, "widest_opening_with_one_missing_Å": 4.6, "energy_of_adding_the_first_eV": {"r²SCAN+rVV10": -1.74, "rev-vdW-DF2": -1.51, "optB88-vdW": -1.52, "spread": "0.23 eV (13%)"}, "loss_by_heat": {"equation": "C₇H₁₅F₃NSi* → CH₂* + C₆H₁₃F₃NSi*", "doubts": ["Only the scission of one of each molecule's Si–C bonds was searched. Its other bonds may part far sooner.", "Some of these results are doubtful; see the notes after them."], "reaction_energy_eV": {"r²SCAN+rVV10": -0.35, "rev-vdW-DF2": -0.25, "optB88-vdW": -0.12, "spread": "0.23 eV (66%)"}, "vibrations": "calculated and estimated", "log10_rate_of_crossing_its_top_per_molecule_per_second": {"r²SCAN+rVV10": [10.7, 11.1], "rev-vdW-DF2": [10.2, 10.8, 11.2], "optB88-vdW": [9.4, 10.2, 10.7]}, "notes_on_the_results": {"doubts": ["By r²SCAN+rVV10 at 400 °C its product mostly falls back, so its rate of crossing is an upper limit on its decomposing by this path.", "In C₇H₁₅F₃NSi* → CH₂* + C₆H₁₃F₃NSi* nothing was followed to the gas. Its products lie where the path ended, which may be far above their lowest places. So the molecule may decompose nearly as fast as it crosses that top."]}}}, "Si₃N₄": {"no_layer": "No layer was built, since by r²SCAN+rVV10 the whole molecule leaves within a second even at 100 °C, and no reaction that was found would leave a lasting product within an hour at 1 kPa and up to 400 °C."}}, "precursor_on_a_full_layer": {"Mo(110)": {"note": "These take the layer as given, though r²SCAN+rVV10 doesn't show it to stay at 250 or 400 or 550 °C.", "cell": "1.54 nm², with 169 atoms in the slab and its layer, 2×2 k-points and a cutoff of 570 eV", "doubts": ["Some of these results are doubtful; see the notes after them."], "whole_molecule": {"held_by": "the charge that it has traded with the surface, with no bond or hydrogen bond, going by distances", "shortest_distances_Å": {"its Cl to an inhibitor's H": 2.56}, "height_of_its_Mo_above_the_undisturbed_layer's_highest_heavy_atom_Å": -0.5, "bader_charge_of_the_bound_molecule_e": -0.87, "binding_energy_eV": {"r²SCAN+rVV10": -2.24, "rev-vdW-DF2": -1.67, "optB88-vdW": -2.0, "spread": "0.57 eV (25%)"}, "vibrations": "estimated", "desorption": {"log10_prefactor_per_second_at_400_C": 16.8, "log10_rate_constant_per_second": {"r²SCAN+rVV10": [-3.4, 1.1, 4.0], "rev-vdW-DF2": [2.1, 5.4, 7.5], "optB88-vdW": [-1.1, 3.0, 5.5], "spread": [5.5, 4.3, 3.5]}}}, "other_reactions": [{"doubts": ["Some of these results are doubtful; see the notes after them."], "r²SCAN+rVV10": {"reaction_energy_eV": -5.72}, "notes_on_the_results": {"doubts": ["Its top is a constrained structure, and no saddle.", "Its top is a structure with the whole precursor held where its way in between the inhibitors was hardest in the learned potential. That top, and so the barrier, are those of getting in between the inhibitors, and not of the change in bonds.", "Other bonds changed too, or an inhibitor was pushed up, and the energies include that."]}}], "notes_on_the_results": {"doubts": ["The bound precursor is partly or wholly an ion, with no bond to the face or the layer. Such ions repel, so this binding holds only for about one to a cell, and doesn't show that they would fill the sites. No hybrid checked that transfer of charge, which semilocal functionals tend to overstate."]}}}, "precursor_on_a_layer_with_one_molecule_missing": {"Mo(110)": {"note": "These take the layer as given, though r²SCAN+rVV10 doesn't show it to stay at 250 or 400 or 550 °C.", "cell": "1.54 nm², with 142 atoms in the slab and its layer, 2×2 k-points and a cutoff of 570 eV", "not_searched": ["No further reaction was searched, since in the learned potential the precursor reacts freely with the face itself."], "whole_molecule": {"held_by": "bonding of its Mo to the face's Mo and bonding of its Cl to the face's Mo", "shortest_distances_Å": {"its Cl to the face's Mo": 2.45, "its Mo to the face's Mo": 2.58}, "height_of_its_Mo_above_the_undisturbed_layer's_highest_heavy_atom_Å": -3.9, "bader_charge_of_the_bound_molecule_e": -1.99, "binding_energy_eV": {"r²SCAN+rVV10": -6.88, "rev-vdW-DF2": -6.33, "optB88-vdW": -6.33, "spread": "0.55 eV (8%)"}, "vibrations": "estimated", "desorption": {"log10_prefactor_per_second_at_400_C": 18.1, "log10_rate_constant_per_second": {"r²SCAN+rVV10": [-46.9, -32.4, -23.2], "rev-vdW-DF2": [-41.7, -28.3, -19.9], "optB88-vdW": [-41.6, -28.3, -19.9], "spread": [5.3, 4.1, 3.3]}}}, "fastest_reaction_by_r²SCAN+rVV10_at_400_C": {"equation": "MoCl₅ → MoCl₄* + Cl*, where the product has changes beyond this equation (1 more Cl parted from the Mo)", "doubts": ["Some of these results are doubtful; see the notes after them."], "sort": "scission of its Mo–Cl bond", "reaction_energy_eV": {"r²SCAN+rVV10": -7.72, "rev-vdW-DF2": -7.12, "optB88-vdW": -7.06, "spread": "0.66 eV (9%)"}, "vibrations": "from the clean face and estimated", "notes_on_the_results": {"doubts": ["No barrier was found on the path to its product, so its rate is an upper limit.", "That nothing hinders its way from the gas is the learned potential's finding alone.", "Other bonds changed too, or an inhibitor was pushed up, and the energies include that."]}}, "other_reactions": [{"equation": "MoCl₅ → its products* (Mo–Cl parted)", "doubts": ["Some of these results are doubtful; see the notes after them."], "r²SCAN+rVV10": {"reaction_energy_eV": -7.45}, "notes_on_the_results": {"doubts": ["No barrier was found.", "That nothing hinders its way from the gas is the learned potential's finding alone."]}}]}}, "comparison": {"about": "These are calculated steps on ideal slabs, and no forecast of whether or where a film grows, even where the methods agree. A rule that we built on such steps called 22 of 50 published cases of selective deposition rightly (44%), where always saying “no selectivity” gets 25. What follows comes from the same states as the rates above. The precursor's uptake is how often an empty site gains it for at least a second. Where the bound molecule stays that long, every collision is assumed to count, less any that a calculated saddle before that state turns back. Otherwise it's the collisions times the chance of its likeliest reaction that leaves its central atom there. It has a range where a product can fall back or carry that atom off, or where the whole molecule, if it ignored its neighbours, would fill most sites but leaves within a second, as the further step that uses that state up takes a second or no time. Where r²SCAN+rVV10 has a by-product leave within that second, its calculated exit is the further step, and gives no range. By our own criterion the inhibitor stays where a lone molecule takes the layer's form within 100 s at 100 Pa, and then can't return to the gas within a second. A form that loses an H to a metal, or an acidic one to a bare metallic nitride's N or a metal's adsorbed O (whose hop to the metal is assumed), stays instead unless it's over 0.2 eV uphill in free energy, with that H adsorbed or gone as H₂ at 0.1 Pa, and always where we lack the H's energy. The layer is then taken to be complete, unless heat removes one of its molecules, or takes one over the top of a scission on a metal (other than a β hydrogen's), within a second, which may only thin it, and the precursor then has no rate. Nor has it where a form that wouldn't last crosses such a top, or loses one of two fragments other than H, sooner than it returns to the gas. Otherwise, where no form stays the surface is taken to be clean, though a few molecules may still break there, and where only another form does, whose layer wasn't calculated, the precursor has no rate. A layer is full by our own cut-off on what a further molecule gains, and a missing molecule's site is as it was before the inhibitor came. Further bonds, cross-links and reactions of a molecule's leftover ligands are left out, and only a few sorts of loss were searched. A form that has given off a by-product is assumed not to return, though on a hydroxylated oxide it might, by taking a neighbouring OH's proton.", "the_inhibitor's_fate": {"Mo(110)": {"note": "These leave out a possible way of decomposing, which wasn't searched.", "r²SCAN+rVV10": ["thins or decomposes", "thins or decomposes", "thins or decomposes"], "rev-vdW-DF2": ["thins or decomposes", "thins or decomposes", "thins or decomposes"], "optB88-vdW": ["thins or decomposes", "thins or decomposes", "thins or decomposes"]}, "Si₃N₄": {"r²SCAN+rVV10": ["reacts too slowly to stay", "reacts too slowly to stay", "reacts too slowly to stay"], "rev-vdW-DF2": ["reacts too slowly to stay", "reacts too slowly to stay", "reacts too slowly to stay"], "optB88-vdW": ["reacts too slowly to stay", "reacts too slowly to stay", "reacts too slowly to stay"], "HSE06-D3(BJ)": ["reacts too slowly to stay", "reacts too slowly to stay", "reacts too slowly to stay"], "ωB97M-V": ["reacts too slowly to stay", "reacts too slowly to stay", "reacts too slowly to stay"]}}, "log10_of_the_precursor's_uptake_on_Mo(110)_over_that_on_Si₃N₄": {"without the inhibitor": {"r²SCAN+rVV10": [0.0, 0.1, 0.5], "rev-vdW-DF2": [0.0, 0.5, "0.4 to 1.4"], "optB88-vdW": [0.0, 0.0]}}, "at_400_C": {"the inhibitor": "By r²SCAN+rVV10, on Mo(110) the inhibitor thins or decomposes, and on Si₃N₄ it reacts too slowly to stay. On Mo(110) the layer's form lasts only if the H that it loses is carried off. On Mo(110) heat breaks up a better-held molecule of the layer in very roughly 10^-11 s (C₇H₁₅F₃NSi* → CH₂* + C₆H₁₃F₃NSi*, -0.3 eV), though its fragments may rejoin. What that leaves can differ from the calculated gap.", "without the inhibitor": "By r²SCAN+rVV10, on Mo(110) the precursor binds by 6.8 eV and stays, and is assumed to be taken up at every collision, which is an upper limit, as any barrier on its way in is left out. On Si₃N₄ the precursor is taken up by reacting (N–H* + MoCl₅ → N–MoCl₄* + HCl), at about 10^4 s⁻¹. On Si₃N₄ that uptake is an empty site's, but most sites hold the whole molecule, and so react at about 10^2 s⁻¹. Its calculated uptake is within tenfold on the two by all 3 methods. It's over 1 s⁻¹ on both by all 3 methods."}}, "run_times": {"about": "Measured hours of all the calculations that this pair draws on, most of which other records share. A card is a GPU.", "programs": ["dft", "dft", "PET-MAD-S 1.6.0", "simple-dftd3 1.7"], "r²SCAN+rVV10": {"core_hours": 1362.82}, "rev-vdW-DF2": {"core_hours": 155.11}, "optB88-vdW": {"core_hours": 149.64}, "HSE06-D3(BJ)": {"core_hours": 6.6, "card_hours": 0.06}, "ωB97M-V": {"core_hours": 34.83}, "searches, and other runs": {"core_hours": 310.86, "card_hours": 0.13}}}